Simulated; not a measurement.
{"formula": "AlCr4Se8", "space_group": "F-43m", "property": "surface energy and work function", "of": {"face": "(3 1 1)", "terminations": ["Cr, with 2 Se (out of 3 Se) at 0.71 Å and Cr at 1.48 Å beneath it as cut", "Se (out of 3 Se), with Se at 0.10 Å, Al at 0.42 Å and 2 Cr at 0.88 Å beneath it as cut"]}, "method": {"name": "r²SCAN on a slab", "program": "dft", "known_error": "In our r²SCAN tests on four faces of Fe and Ni, work functions were 0.25 to 1.0 eV too low, and Fe's mean surface energy matched measurement; other magnets' are untested."}, "notes": ["The slab was started in the crystal's magnetic order, and no other was tried at the face.", "The surface stress is rough: in our test on one face of a metal, it went from 0.8 to 1.9 N/m with the mesh and the thickness.", "The moments are sizes, for each element's outermost atoms, however deep those lie. Each is within a sphere whose radius is about 0.4 of its atom's shortest bond, so a change in that bond at the face changes the value by that alone.", "The cut isn't flat, but goes round some atoms.", "The cut breaks 7.8 Cr–Se (2.60 Å) and 1.1 Al–Se (2.41 Å) bonds per nm², for the two new faces together.", "The slab's two sides differ, so its energy and stress are their means, and any pair of numbers is in the order of the terminations.", "The slab is bare and stoichiometric. A learned potential (PET-OMat) chose its cut and starting positions, from which r²SCAN relaxed it, with its middle held. A reconstruction may have been missed, and no other thickness was tried.", "The remaining notes are on the crystal's structure and ground state.", "Without a U, r²SCAN can turn an insulating sulfide or selenide with moments into a metal, as r²SCAN did GaV₄S₈ in our tests, though most such metals had no gap in HSE06 either.", "r²SCAN can give a metal moments that are too large, or that the real one lacks, and can choose the wrong order."], "caution": "Some of these results are doubtful; see the notes after them.", "structure": {"cell": {"a": 10.41}, "sites": [["Al", "4a", 0, 0, 0], ["Cr", "16e", 0.3824, 0.3824, 0.3824], ["Se", "16e", 0.1334, 0.1334, 0.1334], ["Se", "16e", 0.6201, 0.6201, 0.6201]], "relaxed_in": "r²SCAN", "starting_structure": "a calculated one, made by putting other elements into a structure from the Materials Project or the Crystallography Open Database and relaxing it with the learned potential PET-OMat", "slab": {"atoms": 52, "thickness_A": 12.6, "surface_cell": {"a": 7.36, "b": 12.75, "gamma": 106.8}}}, "values": {"mean_surface_energy_J_per_m2": 0.47, "work_function_eV": [4.89, 5.74], "mean_tensile_surface_stress_averaged_over_directions_N_per_m": 0.6, "outer_atoms_move_out_from_slab_middle_A": [{"Cr": -0.29}, {"Se": -0.16}], "moment_within_spheres_of_topmost_atoms_μB": [{"Cr": 2.95}, {"Cr": 2.78}], "their_moment_within_spheres_in_the_crystal_μB": [{"Cr": 2.85}, {"Cr": 2.85}]}, "ground_state": {"method": "r²SCAN", "program": "dft", "energy_above_hull_meV_per_atom": 11, "magnetic_order": "ferromagnetic"}, "notes_on_the_results": {"notes": ["Relaxing moves Al atoms by up to 1.7 Å, so the values are of a face that has rearranged, and may no longer end as it was cut.", "The remaining notes are on the crystal's structure and ground state.", "The ground state's Fermi level lies about 0.1 eV below a gap of about 0.7 eV, with 1 hole between them for every 13 atoms."]}, "run_times": {"this_property": ["The learned potential PET-OMat, first guess at the structure, which DFT may not use (13 atoms): 10 s on 4 vCPUs (AMD EPYC).", "The learned potential PET-OMat, screening and relaxations of candidate slabs, 3 runs (at most 96 atoms): from 53 s (1 face) to 2.0 min (7 faces) on 16 vCPUs, summing to 4.0 min.", "r²SCAN relaxation in a fixed cell, 3 runs (spin-polarised, cell with vacuum): from 50 s (26 atoms, 25 k-points, 6 steps) to 5.5 min (52 atoms, 15 k-points, 7 steps) on 16 vCPUs (AMD EPYC), summing to 7.2 min.", "r²SCAN single point, 6 runs (spin-polarised): from 59 s (26 atoms, 64 k-points, cell with vacuum) to 5.0 min (52 atoms, 64 k-points, cell with vacuum) on 16 vCPUs (AMD EPYC), summing to 14 min.", "Together these used 6.8 vCPU-hours.", "These runs were for 3 cuts of its faces together."]}}